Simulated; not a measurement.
{"reaction": "InCl2(acac) → InCl(acac) + Cl", "what": "Loss of Cl from (acetylacetonato)dichloroindium as a radical, in the gas", "ligands": {"acac": "acetylacetonato"}, "about": "Each species is calculated as one uncharged molecule in vacuum, in its lowest form found, whatever its form in a real solid, liquid or vapour. Molecules are chosen to fill series, and some have never been made.", "series": ["Loss of Cl from MCl2(acac) as a radical, in the gas", "Loss of Cl from InCl2Z as a radical, in the gas"], "method": {"program": "The DFT code, in Gaussian basis sets, with all electrons and scalar relativity (X2C).", "structures": "Shapes, conformers and spins were searched with the learned potential OrbMol-v2. The lowest few of each spin were then relaxed in PBE0-D3(BJ), which also gave the harmonic vibrations. That used x2c-TZVPPall on C and H, and the energies' basis on other atoms.", "energies": "Single points on those structures, each with a search for lower electronic states, in x2c-TZVPPall (quadruple zeta from K on) with added diffuse functions, and with no counterpoise correction. Open shells are unrestricted, and so is a singlet where that lowers it. Each species has the spin that is lowest in ωB97M-V, which is the main method. ωB97M(2) is a double hybrid.", "CCSD(T)": "On restricted Hartree–Fock orbitals, in x2c-TZVPPall, plus MP2's change on going to x2c-QZVPPall with added diffuse functions. Hf to Hg instead have cc-pwCVTZ-PP and cc-pwCVQZ-PP, with core potentials. The valence is correlated, with any shells just under it, and the rest is frozen. It isn't extrapolated to a complete basis.", "thermal_terms": "An ideal gas at 1 bar, of rigid rotors with PBE0-D3(BJ)'s unscaled harmonic vibrations. The entropy of modes under about 100 cm⁻¹ is damped by Grimme's formula. Only one conformer counts, so entropies and free energies of floppy molecules are rough. All the methods share these terms, and the spin–orbit shift.", "charges_and_bond_orders": "Intrinsic charges and spin populations come from the DFT code's own form of intrinsic atomic orbitals, and bond orders are Wiberg–Mayer indices in similar orbitals.", "spin_orbit_coupling": "Its shift is that of self-consistent two-component PBE0, in a triple-zeta basis with spin–orbit core potentials on heavy atoms. A light degenerate radical has its first-order lowering instead, and a free F, Cl or Br atom has its hydride's shift plus that lowering (an atom's from the DFT code's built-in PBE atom)."}, "check_against_measurements": "This reaction counts as unchecked, as the check had too few cases like it. On 36 measured main-group bond enthalpies (nearly all to H, halogens or alkyls, and none of them to Ga or In), ωB97M-V is off by a mean of 10 kJ/mol (3.1%), and passes the marks that were set beforehand.", "check_of_the_search": "Of 139 random reactions that were searched again, with 2.5 times the effort and other random starts, 0 of 263 species and 2 of 32 saddles came out over 4 kJ/mol lower. The largest fall in a barrier was 41 kJ/mol (13%). The reaction enthalpies moved by a mean of 0.1 kJ/mol (0.04%). That leaves out 1 whose repeat hadn't ended.", "products_less_reactants": {"enthalpy_at_298_K_kJ_per_mol": {"ωB97M-V": 392.1, "PBE0-D3(BJ)": 383.2, "r²SCAN-D4": 382.2, "ωB97M(2)": 389.4, "CCSD(T)": 384.5}, "agreement": "The 5 values agree on its sign. They span 10 kJ/mol, or 3% of ωB97M-V's.", "its_parts_kJ_per_mol": {"ωB97M-V electronic energy": 398.5, "spin–orbit shift": -3.6, "PBE0-D3(BJ) zero-point energy": -4.6, "heating to 298 K": 1.8}, "PBE0-D3(BJ)_entropy_at_298_K_J_per_mol_K": 143, "ωB97M-V_Gibbs_energy_at_1_bar_kJ_per_mol": {"298 K": 350, "500 K": 319, "700 K": 289}, "D3(BJ)_dispersion's_part_of_PBE0's_value_kJ_per_mol": 6.3}, "the_broken_bond_in_PBE0-D3(BJ)": {"ligand": "Cl", "distances_Å": {"In–Cl": 2.312}, "bond_order": 0.88, "relaxed_force_constant_N_per_m": 215, "ligand's_intrinsic_charge_e": -0.39, "ligand's_Bader_charge_e": -0.59, "electronic_energy_to_part_the_unrelaxed_fragments_kJ_per_mol": 394, "their_relaxation_afterwards_kJ_per_mol": {"the rest": -6, "the ligand": 0}}, "ceilings_on_the_rate": {"method": "A rough ceiling, as no path was searched: the equilibrium constant, times the rate at which the two products would rejoin if every collision of hard spheres 5 Å across did so, and at most kT/h. A barrier to rejoining, a change of spin or the need to line up makes the real rate lower, perhaps by powers of ten. It's the forward rate alone, in the high-pressure limit, so a small molecule at a reactor's pressure can be far slower, and a surface far faster. The rates aren't checked against measurements, and an error of 10 kJ/mol changes one 8-fold at 300 °C. The methods share their entropies, whose error can be tenfold too, and isn't in the spread.", "200 °C": {"log10_of_the_rate_per_s": {"ωB97M-V": -25.9, "PBE0-D3(BJ)": -24.9, "r²SCAN-D4": -24.8, "ωB97M(2)": -25.6, "CCSD(T)": -25.0}, "spread_across_methods_in_powers_of_ten": 1.1, "in_ωB97M-V": {"set_by": "the products' parting", "ΔH_kJ_per_mol": 392, "log10_of_the_prefactor_of_exp(−ΔH/RT)_per_s": 17.4}}, "300 °C": {"log10_of_the_rate_per_s": {"ωB97M-V": -18.3, "PBE0-D3(BJ)": -17.5, "r²SCAN-D4": -17.4, "ωB97M(2)": -18.1, "CCSD(T)": -17.6}, "spread_across_methods_in_powers_of_ten": 0.9, "in_ωB97M-V": {"set_by": "the products' parting", "ΔH_kJ_per_mol": 392, "log10_of_the_prefactor_of_exp(−ΔH/RT)_per_s": 17.4}}, "400 °C": {"log10_of_the_rate_per_s": {"ωB97M-V": -13.0, "PBE0-D3(BJ)": -12.3, "r²SCAN-D4": -12.2, "ωB97M(2)": -12.8, "CCSD(T)": -12.4}, "spread_across_methods_in_powers_of_ten": 0.8, "in_ωB97M-V": {"set_by": "the products' parting", "ΔH_kJ_per_mol": 392, "log10_of_the_prefactor_of_exp(−ΔH/RT)_per_s": 17.4}}}, "species": [{"species": "InCl2(acac)", "name": "(acetylacetonato)dichloroindium", "formula": "C5H7Cl2InO2", "spin": "singlet", "starts_relaxed": {"by the learned potential": 24, "by DFT, until clearly higher": 1}, "in_PBE0-D3(BJ)": {"bonds_to_the_centre": [{"ligand": "Cl", "count": 2, "distances_Å": {"In–Cl": 2.311}, "bond_order": 0.89, "relaxed_force_constant_N_per_m": 215, "ligand's_intrinsic_charge_e": -0.39}, {"ligand": "acac", "count": 1, "binds": "by 2 of its 2 possible donor atoms", "distances_Å": {"In–O": [2.092, 2.092]}, "sum_of_those_bonds'_orders": 0.9, "ligand's_intrinsic_charge_e": -0.38}], "angles_degrees": {"Cl–In–Cl": [122], "Cl–In–O": [110], "O–In–O": [89]}, "centre's_charge_e": {"intrinsic": 1.16, "Bader": 1.81}, "dipole_moment_D": 6.13, "highest_filled_level_eV": -7.66, "orbital_gap_eV": 5.48, "zero_point_energy_kJ_per_mol": 302.0, "entropy_at_298_K_J_per_mol_K": 476, "strongest_harmonic_infrared_bands_[cm⁻¹,km/mol]": [[386, 73], [1435, 276], [1473, 81], [1580, 493], [1642, 646]], "atoms_Å": "In 0.000 0.000 0.000; Cl -2.270 0.145 -0.408; Cl 1.240 1.801 0.750; C 2.147 -2.461 -2.893; C 1.517 -2.057 -1.600; O 0.965 -0.909 -1.618; C 1.577 -2.928 -0.509; C 1.050 -2.720 0.768; C 1.221 -3.779 1.810; O 0.416 -1.689 1.163; H 1.391 -2.434 -3.679; H 2.910 -1.727 -3.158; H 2.595 -3.451 -2.848; H 2.087 -3.866 -0.671; H 1.769 -3.357 2.655; H 1.747 -4.653 1.435; H 0.237 -4.072 2.182"}}, {"species": "InCl(acac)", "name": "(acetylacetonato)chloroindium", "formula": "C5H7ClInO2", "spin": "doublet", "⟨S²⟩_in_ωB97M-V": 0.753, "starts_relaxed": {"by the learned potential": 24, "by DFT, until clearly higher": 1}, "in_PBE0-D3(BJ)": {"bonds_to_the_centre": [{"ligand": "Cl", "count": 1, "distances_Å": {"In–Cl": 2.369}, "bond_order": 0.9, "relaxed_force_constant_N_per_m": 170, "ligand's_intrinsic_charge_e": -0.41}, {"ligand": "acac", "count": 1, "binds": "by 2 of its 2 possible donor atoms", "distances_Å": {"In–O": [2.139, 2.14]}, "sum_of_those_bonds'_orders": 0.92, "ligand's_intrinsic_charge_e": -0.41}], "angles_degrees": {"Cl–In–O": [106], "O–In–O": [87]}, "centre's_charge_e": {"intrinsic": 0.82, "Bader": 1.27}, "centre's_intrinsic_spin_population": 0.77, "dipole_moment_D": 5.04, "highest_filled_level_eV": -6.18, "orbital_gap_eV": 2.83, "zero_point_energy_kJ_per_mol": 297.4, "entropy_at_298_K_J_per_mol_K": 454, "strongest_harmonic_infrared_bands_[cm⁻¹,km/mol]": [[328, 60], [1429, 270], [1472, 74], [1575, 431], [1643, 633]], "atoms_Å": "In 0.000 0.000 0.000; Cl -1.751 -0.322 -1.562; C 1.288 4.216 -0.307; C 1.323 2.729 -0.482; O 0.356 2.108 0.061; C 2.374 2.158 -1.206; C 2.571 0.801 -1.477; C 3.764 0.389 -2.282; O 1.824 -0.158 -1.108; H 2.141 4.711 -0.763; H 1.254 4.448 0.759; H 0.365 4.600 -0.747; H 3.112 2.840 -1.601; H 4.390 1.232 -2.566; H 4.353 -0.327 -1.705; H 3.421 -0.130 -3.180"}}, {"species": "Cl", "name": "chlorine atom", "formula": "Cl", "smiles": "[Cl]", "spin": "doublet", "⟨S²⟩_in_ωB97M-V": 0.752}], "run_times": ["search over shapes, conformers and spins, with the learned potential OrbMol-v2, 2 runs (16 to 17 atoms): 86 to 107 s each on 4 vCPUs (AMD EPYC).", "PBE0-D3(BJ) relaxations and vibrations, in the DFT code, 2 runs (16 to 17 atoms): 273 to 371 s each on 8 vCPUs (AMD EPYC).", "single points in four functionals, with PBE0's charges and bond orders, in the DFT code, 2 runs (16 to 17 atoms): 119 to 160 s each on 8 vCPUs (AMD EPYC).", "PBE0-D3(BJ) relaxations and vibrations, in the DFT code (1 atoms): 5 s on 4 vCPUs (Intel Xeon).", "single points in four functionals, with PBE0's charges and bond orders, in the DFT code (1 atoms): 7 s on 4 vCPUs (Intel Xeon).", "PBE0 single points without and with spin–orbit coupling, in the DFT code, 2 runs (16 to 17 atoms): 19 to 97 s each on 8 vCPUs (AMD EPYC).", "CCSD(T) in a triple-zeta basis, and MP2 in a quadruple-zeta one, in the DFT code (17 atoms): 369 s on 32 vCPUs (AMD EPYC).", "CCSD(T) in a triple-zeta basis, and MP2 in a quadruple-zeta one, in the DFT code (16 atoms): 35 s on one H200.", "PBE0 single points without and with spin–orbit coupling, in the DFT code (2 atoms): 3 s on 4 vCPUs (AMD EPYC).", "CCSD(T) in a triple-zeta basis, and MP2 in a quadruple-zeta one, in the DFT code (1 atoms): 4 s on 4 vCPUs (AMD EPYC).", "PBE0-D3(BJ) single points of the two unrelaxed fragments, in the DFT code (16 atoms): 14 s on 8 vCPUs (AMD EPYC)."]}